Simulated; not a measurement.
{"formula": "LaCo2Sb2", "space_group": "I4/mmm", "property": "relaxed structure and formation energy", "method": {"name": "r²SCAN", "program": "dft", "known_error": "On magnetic metals in our tests, it missed measured formation enthalpies by 0.08 eV per atom and volumes by 2% on average. Its competing phases and elements may have used any of our builds. Put on one zero, their energies agreed within 0.13 meV per atom in nine of ten, but about one magnetic run in fifty ended in another state."}, "notes": ["A learned potential took the relaxation's first steps, and DFT finished it. No distortion of lower symmetry was looked for, except any that an order of spins or orbitals brings, so the crystal may be unstable against one.", "The values with spin–orbit coupling rest on a further run, with no atom moved and the spins started along c. All the others leave it out.", "The hull is built from a list of measured and predicted phases of these elements, in the same method. Most of those were relaxed by a learned potential and then loosely by DFT, which in a few left the potential's cell as it was.", "In our tests the cohesive energies of 22 transition metals missed by 0.4 eV per atom on average, and a compound carries its elements' errors in proportion.", "The states at the Fermi level are averaged over about 0.1 eV.", "The formation energy is relative to double hcp La, ferromagnetic fcc Co (lower in r²SCAN than its usual form) and rhombohedral Sb.", "r²SCAN puts the magnetic metals Cr, Fe and Co too low in energy beside many of their compounds, so one that has been made can seem unstable, most of all where that element is among its competing phases. In our tests, the formation energies of CoSb, Co₂P, Zr₂Co, HfCo₂, FeGe, FeSi and Cr₃Si lay about 0.1 to 0.2 eV per atom above measured ones, but those of Pt's alloys with Cr or Fe (CrPt₃, FePt, FePt₃ and Fe₃Pt) lay about as far below.", "r²SCAN can give a metal moments that are too large, or that the real one lacks, and can choose the wrong order."], "values": {"formation_energy_eV_per_atom": -0.492, "energy_above_hull_meV_per_atom": 160, "cohesive_energy_eV_per_atom": 4.19, "band_gap_eV": 0.0, "states_at_fermi_level_per_eV_per_atom": 0.42, "unenhanced_sommerfeld_coefficient_mJ_per_K2_per_mol_of_atoms": 0.98, "density_g_per_cm3": 8.08, "volume_Å3_per_atom": 20.55, "magnetic_order": "antiferromagnetic", "kind_of_order_is_decided_in_this_method": true, "net_moment_μB_per_formula_unit": 0.0, "formation_energy_with_spin_orbit_eV_per_atom": -0.49, "band_gap_with_spin_orbit_eV": 0.0, "states_at_fermi_level_with_spin_orbit_per_eV_per_atom": 0.42, "dimensions_of_bonding": 3, "is_polar": false, "nearest_neighbours_Å": {"Co–Sb": 2.49, "La–Sb": 3.44}, "neighbours": {"La": "8 Sb at 3.44 Å and 8 Co at 3.46 Å [2 more Sb at 3.87 Å]", "Co": "4 Sb at 2.49 Å, 4 Co at 3.10 Å and 4 La at 3.46 Å", "Sb": "4 Co at 2.49 Å, 1 Sb at 2.97 Å and 4 La at 3.44 Å [1 more La at 3.87 Å]"}, "lowest_mixture_of_other_formulas": [{"formula": "LaSb", "space_group": "Fm-3m", "share_of_atoms": 0.4, "formation_energy_eV_per_atom": -1.534, "structure_is_from": "the Materials Project"}, {"formula": "Co", "share_of_atoms": 0.333}, {"formula": "CoSb3", "space_group": "Im-3", "share_of_atoms": 0.267, "formation_energy_eV_per_atom": -0.142, "structure_is_from": "the Materials Project"}], "energy_above_that_mixture_meV_per_atom": 160}, "structure": {"cell": {"a": 4.382, "c": 10.703}, "sites": [["La", "2a", 0, 0, 0], ["Co", "4d", 0, 0.5, 0.25], ["Sb", "4e", 0, 0, 0.3612]], "relaxed_in": "r²SCAN", "before_relaxation": {"source": "a guess, made by putting other elements into a known structure and scaling its cell", "space_group": "I4/mmm", "cell": {"a": 4.39, "c": 11.052}, "sites": [["La", "2a", 0, 0, 0], ["Co", "4d", 0, 0.5, 0.25], ["Sb", "4e", 0, 0, 0.3595]]}}, "notes_on_the_results": {"notes": ["Another structure of this formula, one from OQMD in space group P4/nmm, lies 8 meV per atom below the crystal. That structure has a formation energy of −0.499 eV per atom and 19.9 Å³ per atom, and is listed with 10 atoms in its primitive cell. On its own mesh of k-points, that structure's gap is zero in r²SCAN (a full calculation may find another magnetic order, and a gap that differs by about 1 eV).", "The relaxed crystal is itself among the listed phases, one built by analogy."]}, "run_times": {"relaxation_and_ground_state": ["The learned potential PET-OMat, first guess at the structure, which DFT may not use (5 atoms): 12 s on 4 vCPUs (Intel Xeon).", "r²SCAN single point, 13 runs: from 6 s (5 atoms, 128 k-points, spin-polarised) to 35 s (10 atoms, 216 k-points, spin-polarised, light settings) on 4 vCPUs (Intel Xeon), summing to 5.4 min.", "r²SCAN single point, 6 runs (spin-polarised): from 10 s (10 atoms, 256 k-points, light settings) to 47 s (20 atoms, 256 k-points) on 16 vCPUs (Intel Xeon), summing to 2.0 min.", "r²SCAN relaxation (5 atoms, 400 k-points, spin-polarised, 6 steps): 41 s on 4 vCPUs (Intel Xeon).", "r²SCAN single point with band energies (20 atoms, 256 k-points, bands at 75 k-points, spin-polarised): 1.7 min on 16 vCPUs (Intel Xeon).", "r²SCAN single point with density of states (20 atoms, 50 k-points, 400-point k-mesh for the density of states, spin-polarised): 23 s on 16 vCPUs (Intel Xeon).", "r²SCAN+SOC single point with density of states (20 atoms, 50 k-points, 400-point k-mesh for the density of states): 3.0 min on 16 vCPUs (Intel Xeon).", "Together these used 2.3 vCPU-hours."]}}